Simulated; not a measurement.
{"formula": "Sc8CP3S3", "space_group": "R-3m", "property": "plasma frequency and Fermi velocity", "method": {"name": "r²SCAN", "program": "The DFT code and BoltzTraP2 26.3.1", "known_error": "In our tests on 28 metals, its plasma frequencies missed the measured ones by 13% in the median and were mostly too high, most of all in the magnets Fe and FeSn, at 1.7 and 2.6 times the measured."}, "notes": ["BoltzTraP2 interpolated the bands from 198 irreducible k-points. The sums over the Fermi surface are at 300 K, without spin–orbit coupling. The plasma frequency is Drude's, unscreened. All electrons are taken to have one mean free path λ, which isn't calculated. Correlations that make electrons heavier are left out."], "values": {"plasma_frequency_eV": 3.06, "rms_fermi_velocity_1e5_m_per_s": 3.71, "resistivity_times_mean_free_path_1e-16_ohm_m2": 21.9, "lowest_plasma_frequency_eV": 2.83, "highest_plasma_frequency_eV": 3.16, "resistivity_times_mean_free_path_along_best_axis_1e-16_ohm_m2": 20.8, "resistivity_times_mean_free_path_along_worst_axis_1e-16_ohm_m2": 24.6}, "structure": {"cell": {"a": 7.349, "c": 18.006}, "sites": [["Sc", "6c", 0, 0, 0.2533], ["Sc", "18h", 0.1515, 0.8485, 0.0742], ["C", "3a", 0, 0, 0], ["P", "9e", 0.5, 0, 0], ["S", "9d", 0.5, 0, 0.5]], "relaxed_in": "r²SCAN", "starting_structure": "a calculated one from the Alexandria database"}, "ground_state": {"method": "r²SCAN", "program": "dft", "energy_above_hull_meV_per_atom": 43, "magnetic_order": "none"}, "notes_on_the_results": {"notes": ["The plasma frequency is 3.16 eV in the ab plane and 2.83 along c, with a root mean square of 3.06. On their own k-mesh, these sums have 0.49 states per eV and atom at the Fermi level.", "The resistivity times λ is 20.8 × 10⁻¹⁶ Ω m² in the ab plane and 24.6 along c, with a harmonic mean of 21.9."]}, "run_times": {"this_property": ["r²SCAN single point with band energies, 5 runs (15 atoms, 196 k-points): from 11 s (bands at 40 k-points) to 34 s (bands at 320 k-points) on 16 vCPUs (AMD EPYC), summing to 1.8 min.", "BoltzTraP2, band interpolation and Boltzmann transport, 3 runs (15 atoms, 5 bands): from 3 s (40 irreducible k-points) to 3 s (198 irreducible k-points) on 4 vCPUs (AMD EPYC), summing to 9 s.", "Together these used 30 vCPU-minutes."]}}